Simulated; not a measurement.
{"title": "Cl• breaking the Ge–Si dimer bond of (*Si)₂(*SiCl)GeCl, from the Ge side, on Si(100)-(2×1), with one Cl on each dimer atom", "sort": "a radical's attack on a dimer bond", "process": "chemical etching, by neutral molecules or atoms in a vacuum, with no ions, light or solvent", "equation": "(*Si)₂(*SiCl)GeCl + Cl(g) → Ge49–Cl81–Si52, with the radical bridging the two atoms whose bond has parted, but nearer Si52 (2.17 Å) than Ge49 (2.44 Å)", "notation": "A star marks an atom that is bound to the rest of the solid, a dot a dangling bond, and (g) one molecule or atom in the gas.", "surface": "Si(100)-(2×1), with one Cl on each dimer atom. Ge took the place of the reacting Si atom.", "molecules": ["Cl, chlorine atom"], "series": [{"series": "A radical breaks one of a surface atom's bonds (the etchant: Cl; the surface: Si(100)-(2×1), with one Cl on each dimer atom; the site: 1; the atom's end groups: Cl; the atom's bonds to the solid: 3; the atom that the radical attacks: the reacting one; the reacting element: Ge; the kind of bond: one to the solid)", "what_changes": "the bond", "here": "to *SiCl (a dimer bond)"}, {"series": "A radical breaks one of a surface atom's bonds (the etchant: Cl; the surface: Si(100)-(2×1), with one Cl on each dimer atom; the site: 1; the bond: to *SiCl (a dimer bond); the atom's end groups: Cl; the atom's bonds to the solid: 3; the atom that the radical attacks: the reacting one)", "what_changes": "the reacting element", "here": "Ge"}, {"series": "A radical breaks one of a surface atom's bonds (the etchant: Cl; the surface: Si(100)-(2×1), with one Cl on each dimer atom; the site: 1; the atom's end groups at first: Cl; the atom that the radical attacks: the reacting one; the reacting element: Ge; the kind of bond: one to the solid; the earlier steps' gas: Cl₂)", "what_changes": "the number of earlier steps on that atom, and where an atom has unlike bonds the one that breaks", "here": "0, (*Si)₂(*SiCl)GeCl, bond to *SiCl (a dimer bond)"}, {"series": "A radical breaks one of a surface atom's bonds (the etchant: X; the surface: Si(100)-(2×1), with one X on each dimer atom; the site: 1; the bond: to *SiX (a dimer bond); the atom's end groups: X; the atom's bonds to the solid: 3; the atom that the radical attacks: the reacting one; the reacting element: Ge)", "what_changes": "the halogen X", "here": "Cl"}], "method": {"slab": "The slab was cut from the bulk crystal, with 7 atomic layers and an H-capped back. The lowest 2 layers and their H are held. For this record DFT relaxed all but the 32 held atoms of the slab's 80 (GeSi₅₅H₁₆Cl₈), in a periodic cell of 10.87 by 10.87 Å at 90° (1.18 nm²) that is 27.5 Å high.", "dft": "Plane-wave PAW DFT, with a cutoff of 510 eV (around which the plane waves fade out), a 2×2 mesh of k-points shifted from Γ by 0.5 and 0.5 of a step, Gaussian smearing of 0.01 eV and a dipole correction. Each gas is one molecule in a box, at the same cutoff. Structures were converged on r²SCAN+rVV10's own forces, to 0.03 eV/Å unless a doubt says otherwise, by our optimiser, in which a learned potential only chooses the next point. Each energy is then a single point with a search for lower electronic states, magnetic ones included. The values in HSE06-D3(BJ), rev-vdW-DF2 and RPBE are such single points on r²SCAN+rVV10's structures, and not those methods' own minima or saddles. RPBE has no dispersion term, so can put a state that dispersion binds, as it does a large adsorbed molecule, far too high.", "search": "Paths were searched with the potential PET-MAD (PET-MAD-S 1.6, learned from r²SCAN without spin), with D3(BJ) added. From 1 choice of reacting atoms it relaxed 96 poses with the bonds half made, tried to climb from 4 of them to saddles, and drove the bonds from 26 other starts, and found 2 paths, repeats included. 2 of the lowest paths were then tried in DFT. A path, or another reaction altogether, may exist. Beside those counts, a second search from 21 new starts, with another learned potential, offered DFT one further path. Paths that begin after some other reaction were refused. That was so for 27 of the first search's tries, so another reaction may come first. Products with no other broken bond were also sought from every side of the bond. In a further try DFT led the etchant to the bond along 4 open lines, which PET-MAD had helped to choose. On a line, one of the etchant's atoms was held near points 0.2 Å apart while the rest relaxed roughly, and was then let go. Saddles were sought freely from the humps of any line that ended as asked. Of 4 starts, none gave the step's new bonds with no other change, and 4 took the etchant to another atom or bond.", "zero_point_terms": "They are harmonic, from the vibrations of 11 atoms at and around the reacting bonds, with all the others held.", "warnings": "The optimiser's points go through the program's interface for dynamics, which can warn of a trajectory's energy whenever the search jumps to an unrelated structure. A real change of electronic state at a given structure shows against its single point, and is then listed as a doubt."}, "known_errors": ["For five abstractions of H from silanes and germane by H or Br atoms in the gas, whose measured activation energies are 0.03 to 0.22 eV, r²SCAN+rVV10 and HSE06-D3(BJ) gave no barrier, and CCSD(T) on r²SCAN+rVV10's paths was 67% too low, so all missed our mark. The highest step of one atom's removal didn't predict the measured activation energies of eight whole etches of Si and SiO₂, and missed our mark. Three of those, all by halogens or their atoms, had a stage for which no path to a stable product was found, and the other five were off by 0.8 eV on average (about 80%).", "In a random 44 steps with a whole barrier, a harder search from another seed moved that by a mean 0.04 eV (3%), and lowered no highest saddle by over 0.05 eV, but in two it found only a barrier 0.3 or 0.5 eV (5 or 48%) higher. Of eight with a partial or stray path, it lowered one by 1.05 eV (75% of those barriers' mean). Of 11 with no barrier, it gave a saddle in one. ", "Energies are electronic ones, extrapolated to no smearing, with no zero-point, thermal or entropy terms and no spin–orbit coupling. They hold for this slab and coverage, and the slab's size wasn't varied for this case.", "So the lack of a path doesn't show that this step is hard."], "doubts": ["Semilocal DFT spreads an unpaired electron too widely, which usually lowers a radical's barriers, and can remove them.", "Spin–orbit coupling is left out. It lowers a free halogen atom more than a bound one, so energies from the gas are too low, slightly for Cl and most for I.", "Some of these results are doubtful; see the notes after them."], "reacting_bonds": {"mechanism_searched": "The radical binds to the reacting Ge atom, and the bond parts. An attack on the bond's other atom is another step.", "where_the_product's_search_began": "directly", "bonds_to_form": ["Ge49–Cl81"], "bonds_to_break": ["Ge49–Si52"]}, "outcome": "No path for this step was found, so the barrier is unknown. The search ended thus: “The etchant had already reacted where the path began.” The product is the lowest that a separate search with the potential found, relaxed by DFT. But a freer search for the etchant's first reaction there, which has a record of its own, did find a path on which this bond parts.", "values": [{"quantity": "barrier", "definition": "No path was found.", "eV": null}, {"quantity": "adsorption energy", "definition": "The energy of the adsorbed complex less that of the reactants apart. It's negative where the gas binds, before it reacts. Only places near the reacting sites were searched.", "eV": {"r²SCAN+rVV10": -0.36, "HSE06-D3(BJ)": -0.29, "rev-vdW-DF2": -0.47, "RPBE": -0.16}, "agreement": "The slab's 3 methods with dispersion agree on the sign, and span 0.18 eV, or 50% of r²SCAN+rVV10's value. RPBE, without dispersion, has the same sign as r²SCAN+rVV10.", "zero_point_term_to_add_eV": {"r²SCAN+rVV10": 0.01}}, {"quantity": "reaction energy", "definition": "The energy of the surface after the step less that of the reactants apart. It's negative where the step releases energy.", "eV": {"r²SCAN+rVV10": -1.47, "HSE06-D3(BJ)": -1.38, "rev-vdW-DF2": -1.51, "RPBE": -0.59}, "agreement": "The slab's 3 methods with dispersion agree on the sign, and span 0.13 eV, or 9% of r²SCAN+rVV10's value. RPBE, without dispersion, has the same sign as r²SCAN+rVV10.", "zero_point_term_to_add_eV": {"r²SCAN+rVV10": 0.04}}], "states": {"about": "All of these are r²SCAN+rVV10's, unless a key names another method. An atom's number is its place in the cell, and a bonded neighbour is any atom within about 1.3 times the sum of the covalent radii, which at a saddle can be a mere contact. Energies count from the surface before the step, with any arriving gas far away. Bader's charges are left out where their basins were doubtful, and on a slab with covalent bonds between like atoms, where their signs can mislead. Löwdin's are on another scale, and are too positive by the electrons that their orbitals miss, as their mean shows. Atoms' moments are Hirshfeld's. A slab's gap and edges are those of the whole thin slab at its k-points, surface states and underside included, so they aren't the material's own. Those points omit Γ, so they can overstate even the slab's gap, and serve only to compare states. The dipole is the whole cell's, and is positive where its positive end is on top.", "in_order": [{"state": "the surface before the step", "is": "a minimum", "lengths_Å": {"Ge49–Si52": 2.46}, "bonded_neighbours_Å": {"Ge49": "Cl73 2.16, Si48 2.40, Si41 2.40, Si52 2.46", "Si52": "Cl76 2.05, Si43 2.35, Si44 2.35, Ge49 2.46"}, "loewdin_charges_e": {"Ge49": 0.25, "Si52": 0.4, "mean of all atoms": 0.04}, "gap_eV": {"r²SCAN+rVV10": 1.51, "HSE06-D3(BJ)": 1.95}, "band_edges_from_the_vacuum_eV": {"r²SCAN+rVV10": {"highest_filled": -6.27, "lowest_empty": -4.77}, "HSE06-D3(BJ)": {"highest_filled": -6.61, "lowest_empty": -4.65}}, "dipole_e_Å": -0.71}, {"state": "the arriving gas", "is": "an atom of Cl", "bonded_neighbours_Å": {"Cl81": "none"}, "loewdin_charges_e": {"Cl81": 0.01, "mean of all atoms": 0.01}, "moments_muB": {"molecule": 1.0, "Cl81": 1.0}}, {"state": "the adsorbed complex", "is": "a minimum off the path, the lowest that was found with the gas whole, which may lie at another site", "energy_eV": -0.36, "lengths_Å": {"Cl81–Cl73": 2.73, "Cl81–Cl80": 3.61}, "bonded_neighbours_Å": {"Cl73": "Ge49 2.19", "Cl80": "Si56 2.05", "Cl81": "none"}, "loewdin_charges_e": {"Cl73": -0.1, "Cl80": -0.17, "Cl81": -0.19, "mean of all atoms": 0.04}, "moments_muB": {"cell": 1.0, "Cl81": 0.75, "Cl73": 0.18}, "gap_eV": {"r²SCAN+rVV10": 0.61, "HSE06-D3(BJ)": 1.24}, "dipole_e_Å": -0.99}, {"state": "the surface after the step", "is": "a minimum", "energy_eV": -1.47, "lengths_Å": {"Ge49–Cl81": 2.44, "Ge49–Si52": 3.75}, "bonded_neighbours_Å": {"Ge49": "Cl73 2.13, Cl81 2.44, Si41 2.37, Si48 2.37", "Si52": "Cl76 2.03, Cl81 2.17, Si43 2.32, Si44 2.32", "Cl81": "Si52 2.17, Ge49 2.44"}, "loewdin_charges_e": {"Ge49": 0.46, "Si52": 0.61, "Cl81": -0.07, "mean of all atoms": 0.04}, "gap_eV": {"r²SCAN+rVV10": 0.0, "HSE06-D3(BJ)": 0.0}, "dipole_e_Å": -0.52, "other_bonds_since_the_reactants": "Si52–Cl81 formed"}]}, "structures": {"about": "Positions in Å of the reacting groups and the atoms that hold them, with the vacuum along +z. The minima and saddles are r²SCAN+rVV10's. The slab is periodic in its plane, so two bonded atoms may be printed a cell apart.", "the surface before the step": "Si41 4.16 6.76 13.72; Si43 4.01 1.42 13.73; Si44 6.74 4.14 13.73; Si48 1.39 3.99 13.72; Ge49 3.23 4.92 14.94; Si52 4.97 3.18 14.95; Cl73 2.71 5.44 16.98; Cl76 5.47 2.68 16.88", "the surface after the step": "Si41 4.23 6.85 13.65; Si43 3.97 1.37 13.66; Si44 6.79 4.18 13.66; Si48 1.30 3.92 13.65; Ge49 2.72 5.43 14.78; Si52 5.37 2.78 14.85; Cl73 1.93 6.22 16.60; Cl76 6.36 1.79 16.32; Cl81 4.14 4.01 16.15"}, "notes_on_the_results": {"doubts": ["One of the potential's lowest adsorbed complexes reacted as DFT relaxed it, by this step or another, so there may be a way with no barrier.", "In the surface after the step the total moment doesn't fit the number of electrons, since levels are partly filled over the k-points. That is no true spin state of one reacting site."]}, "run_times": ["r²SCAN+rVV10 relaxation, with the learned potential PET-MAD choosing the steps, 11 runs (80 to 81 atoms): 49 to 1,830 s each on 16 vCPUs (AMD EPYC, Intel Xeon).", "r²SCAN+rVV10 single point, with a search for lower electronic states, 15 runs (80 to 81 atoms): 78 to 926 s each on 16 vCPUs (AMD EPYC, Intel Xeon).", "search for the step's paths with the learned potential PET-MAD and D3(BJ), 2 runs (81 atoms): 167 to 2,046 s each on 16 vCPUs (AMD EPYC).", "starts for a second search with the learned potential PET-MAD and D3(BJ), 2 runs (81 atoms): 85 to 237 s each on 8 vCPUs (AMD EPYC, Intel Xeon).", "searches for saddles and their ends with a learned potential, and not DFT, 2 runs (81 atoms): 95 to 148 s each on one shared H100.", "single points on a second search's paths with the learned potential PET-MAD and D3(BJ), 2 runs (81 atoms): 21 to 36 s each on 4 vCPUs (AMD EPYC, Intel Xeon).", "r²SCAN+rVV10 relaxation of a molecule in the DFT code, with the learned potential PET-MAD choosing the steps (1 atoms): 75 s on 8 vCPUs (AMD EPYC).", "r²SCAN+rVV10 single point of a molecule in the DFT code, with a search for lower electronic states (1 atoms): 127 s on 8 vCPUs (AMD EPYC).", "r²SCAN+rVV10 search for saddles and their ends in the DFT code, with the learned potential PET-MAD choosing the steps, 2 runs (81 atoms): 4,158 to 14,425 s each on 16 vCPUs (Intel Xeon).", "search for the lowest product with the learned potential PET-MAD and D3(BJ) (81 atoms): 137 s on 16 vCPUs (AMD EPYC).", "rev-vdW-DF2 single point of a molecule in the DFT code, with a search for lower electronic states (1 atoms): 102 s on 8 vCPUs (AMD EPYC).", "RPBE single point of a molecule in the DFT code, with a search for lower electronic states (1 atoms): 35 s on 8 vCPUs (AMD EPYC).", "HSE06-D3(BJ) single point of a molecule in the DFT code, with a search for lower electronic states (1 atoms): 33 s on 8 vCPUs (AMD EPYC).", "rev-vdW-DF2 single point, with a search for lower electronic states, 4 runs (80 to 81 atoms): 56 to 85 s each on 16 vCPUs (AMD EPYC, Intel Xeon).", "RPBE single point, with a search for lower electronic states, 4 runs (80 to 81 atoms): 48 to 81 s each on 16 vCPUs (AMD EPYC, Intel Xeon).", "HSE06-D3(BJ) single point, with a search for lower electronic states, 2 runs (80 to 81 atoms): 14 to 16 s each on one H200.", "HSE06-D3(BJ) single point, with a search for lower electronic states (81 atoms): 14 s on one H100.", "r²SCAN+rVV10 force constants by finite differences in the DFT code, 8 runs (80 to 81 atoms): 412 to 1,920 s each on 16 vCPUs (AMD EPYC 9755, Intel Xeon 6975P-C).", "r²SCAN+rVV10 force constants by finite differences in the DFT code (1 atoms): 80 s on 8 vCPUs (AMD EPYC).", "rev-vdW-DF2 single points on 3 structures in the DFT code, with a search for lower electronic states (81 atoms): 206 s on 16 vCPUs (AMD EPYC).", "RPBE single points on 3 structures in the DFT code, with a search for lower electronic states (81 atoms): 343 s on 16 vCPUs (Intel Xeon).", "HSE06-D3(BJ) single points on 3 structures in the DFT code, with a search for lower electronic states (81 atoms): 903 s on 16 vCPUs (AMD EPYC).", "HSE06-D3(BJ) single point, with a search for lower electronic states (81 atoms): 365 s on 16 vCPUs (AMD EPYC).", "search for open lines to the bond with the learned potential PET-MAD and D3(BJ) (81 atoms): 530 s on 16 vCPUs (AMD EPYC).", "r²SCAN+rVV10 search for a direct attack in the DFT code, with the learned potential PET-MAD choosing the steps, 4 runs (81 atoms): 941 to 4,745 s each on 16 vCPUs (AMD EPYC, Intel Xeon).", "search for an intact product with the learned potential PET-MAD and D3(BJ) (81 atoms): 263 s on 16 vCPUs (AMD EPYC)."]}